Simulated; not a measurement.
{"formula": "CaAgP", "space_group": "Pnma", "property": "refractive index and optical absorption", "method": {"name": "r²SCAN by independent particles, moved to HSE06's gap, without excitons, local fields, phonons or spin–orbit coupling", "program": "dft", "known_error": "In our tests on 54 crystals with direct gaps over 1.2 eV, it missed the refractive index measured below the gap by 3% on average, while Abbe numbers were about a quarter too high, and absorption near the edge was often only half the measured."}, "notes": ["The onsets share the error of HSE06's gap. In our tests on 80 compounds of Cu or Ag, HSE06 missed the measured gap by 0.35 eV on average, and was usually too narrow.", "Coordinates of k are in the reciprocal axes of the conventional cell."], "caution": "Some of these results are doubtful; see the notes after them.", "structure": {"cell": {"a": 7.143, "b": 4.18, "c": 8.02}, "sites": [["Ca", "4c", 0.0313, 0.25, 0.1828], ["Ag", "4c", 0.141, 0.25, 0.5596], ["P", "4c", 0.2527, 0.25, 0.8759]], "relaxed_in": "r²SCAN", "starting_structure": "a calculated one from the Open Quantum Materials Database"}, "values": {"refractive_index_at_long_wavelengths": 3.32, "electronic_permittivity": 11.0, "refractive_index_at_589_nm": 4.17, "refractive_index_at_589_nm_by_polarisation": {"along a": 4.03, "along b": 3.79, "along c": 4.65}, "birefringence_at_long_wavelengths": 0.208, "birefringence_at_589_nm": 0.856, "abbe_number": null, "onset_of_direct_absorption_at_1_per_μm_eV": 1.41, "onset_above_band_gap_eV": 0.53, "onset_of_direct_absorption_at_10_per_μm_eV": 2.1, "direct_absorption_at_589_nm_per_μm": 10, "efficiency_of_an_ideal_solar_cell_0.5_μm_thick_by_direct_absorption_percent": 21.6}, "ground_state": {"method": "r²SCAN", "program": "dft", "energy_above_hull_meV_per_atom": 12, "magnetic_order": "none"}, "notes_on_the_results": {"notes": ["Every transition is moved up by 0.29 eV, which makes the least direct gap 0.89 eV, as in HSE06. That is also its band gap, to within 0.02 eV.", "The transition across r²SCAN's least direct gap, at a point near k = (0, 0, 0.04), is allowed: its Kane energy 2|p|²/m is 1.00 eV, as a mean over polarisations (0.00 along a, 3.0 along b and 0.00 along c).", "Direct absorption that is under 1 per μm, but can still matter in a thick piece, begins at the least direct gap of 0.89 eV.", "Some polarisation reaches 1 per μm at 0.90 eV, and at 1.68 eV all of them do, a spread of 0.79 eV. By axis, it is first reached at 1.40 eV along a, 0.90 eV along b and 1.68 eV along c. In between, the strongest absorption falls back to 1.5 per μm, at 1.42 eV.", "Up to 8 eV, the mean ε₂, smoothed by 0.1 eV, has a peak of 17 at 3.5 eV.", "Light of 589 nm lies above the direct gap, so the index there is the real part of a complex one, which we haven't tested and which can change fast with the wavelength. The mean index rises by 0.2165 from 656 to 486 nm, for an Abbe number of 14.7, which doesn't count, since the crystal absorbs at or near those wavelengths.", "Sunlight (AM1.5G) offers 52.1 mA/cm² above the band gap of 0.88 eV, of which a film 500 nm thick on a mirror, with no reflection at its front, absorbs 39.9. With only the radiative loss of a perfect absorber with that gap, a film's efficiency would be 21.6%.", "The remaining notes are on the crystal's structure and ground state.", "The crystal lies 12 meV per atom above another structure of this formula, a measured one (COD 7209300) in space group P-62m.", "At its size, the gap in r²SCAN is typically 20 to 40% too narrow, by our tests, and can be under half the real one."]}, "run_times": {"this_property": ["HSE06 single point with band energies (12 atoms, 72 k-points, bands at 5 k-points): 25 s on 16 vCPUs (AMD EPYC).", "r²SCAN single point with independent-particle optics (12 atoms, 144 k-points, 72-point k-mesh for the optics, 135 bands, k·p interpolation between the k-points): 66 s on 4 vCPUs (AMD EPYC).", "r²SCAN single point with independent-particle optics (12 atoms, 144 k-points, 1 k-point for the optics, 38 empty bands): 20 s on 4 vCPUs (AMD EPYC).", "Together these used 12 vCPU-minutes."]}}